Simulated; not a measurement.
{"formula": "BaAg2SiO4", "space_group": "I222", "property": "Bader charges", "method": {"name": "r²SCAN, with Bader's analysis of the density", "program": "our DFT code", "known_error": "In our tests on over 100 crystals, our DFT code's and VASP's mean charges of an element differed by 0.01 e in the median, and by about 0.3 e at most, in perchlorates, where our DFT code's match a calculation with all the electrons."}, "notes": ["A Bader charge is not an oxidation state: in a salt it's usually smaller, and in an alloy it also counts how the atoms share the space.", "Our own script averages the atoms' charges, and gives any maximum of the density on a bond between two like atoms of a non-metal or metalloid to those atoms.", "The remaining notes are on the crystal's structure and ground state.", "r²SCAN puts Cu's and Ag's filled d levels too high, so such a compound's gap is typically 0.8 to 1.5 eV too narrow, and can close."], "structure": {"cell": {"a": 5.806, "b": 5.865, "c": 6.916}, "sites": [["Ag", "4i", 0, 0, 0.2753], ["Ba", "2b", 0.5, 0, 0], ["Si", "2d", 0, 0.5, 0], ["O", "8k", 0.163, 0.3361, 0.8636]], "relaxed_in": "r²SCAN", "starting_structure": "a calculated one from the Open Quantum Materials Database"}, "values": {"mean_charges_e": {"Ag": 0.59, "Ba": 1.58, "Si": 3.29, "O": -1.51}, "mean_basin_volumes_Å3": {"Ag": 18.2, "Ba": 22.7, "Si": 2.9, "O": 13.9}}, "ground_state": {"method": "r²SCAN", "program": "our DFT code", "energy_above_hull_meV_per_atom": 65, "magnetic_order": "none"}, "run_times": {"this_property": ["Our DFT code, r²SCAN single point with Bader charges (8 atoms, 7×7×7 k-mesh): 18 s on 4 vCPUs (AMD EPYC)."]}}